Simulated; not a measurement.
{"formula": "ZnGa2SiAs4", "space_group": "I-42m", "property": "surface energy and band edges", "of": {"face": "(1 0 1)", "terminations": ["half a plane of Zn, with As at 0.68 Å beneath it as cut", "half a plane of Zn, with As at 0.68 Å beneath it as cut"]}, "method": {"name": "r²SCAN on a slab, with HSE06 for the band edges that are marked so", "program": "dft", "known_error": "In our tests on ten faces, ionisation energies were on average 0.4 eV off in HSE06 and 0.8 in r²SCAN, and up to 1.1 and 1.7 too low (MgO), and seven faces' affinities 0.3 and 0.4 eV off on average, and up to 0.9 and 1.2; the surface energy is untested."}, "notes": ["The band edges are the crystal's own, and leave out the face's states in the gap, which either side may hold.", "The cut leaves half of one plane on each side, and a face that ends in a whole plane can have very different values.", "The cut breaks 5.7 Ga–As (2.45 Å) and 5.7 Zn–As (2.45 Å) bonds per nm², for the two new faces together.", "The slab's two sides end in the same planes, but their atoms may lie differently, so its energy and stress are their means, and any pair of numbers has one for each.", "The slab is bare and stoichiometric. A learned potential (PET-OMat) chose its cut and starting positions, from which r²SCAN relaxed it, with its middle held. A reconstruction may have been missed.", "The remaining notes are on the crystal's structure and ground state.", "The gap in r²SCAN is typically 20 to 30% too narrow, by our tests."], "values": {"mean_surface_energy_J_per_m2": 0.94, "ionisation_energy_eV": [4.92, 4.98], "electron_affinity_eV": [3.64, 3.69], "ionisation_energy_hse06_eV": [5.09, 5.15], "electron_affinity_hse06_eV": [3.41, 3.47], "filled_surface_states_above_valence_top_eV": 0.49, "mean_tensile_surface_stress_averaged_over_directions_N_per_m": 0.2, "outer_atoms_move_out_from_slab_middle_A": [{"Zn": -0.76}, {"Zn": -0.82}]}, "structure": {"cell": {"a": 5.637, "c": 11.126}, "sites": [["Zn", "2a", 0, 0, 0], ["Ga", "4d", 0, 0.5, 0.25], ["Si", "2b", 0, 0, 0.5], ["As", "8i", 0.2435, 0.2435, 0.3781]], "relaxed_in": "r²SCAN", "starting_structure": "a calculated one from the Alexandria database", "slab": {"atoms": 64, "thickness_A": 20.1, "surface_cell": {"a": 6.84, "b": 10.51, "gamma": 102.1}}}, "ground_state": {"method": "r²SCAN", "program": "dft", "energy_above_hull_meV_per_atom": 1, "magnetic_order": "none"}, "notes_on_the_results": {"notes": ["Another cut of this face gives 0.95 J/m²."]}, "run_times": {"this_property": ["The learned potential PET-OMat, first guess at the structure, which DFT may not use (8 atoms): 8 s on 4 vCPUs (AMD EPYC).", "The learned potential PET-OMat, screening and relaxations of candidate slabs, 3 runs (at most 128 atoms): from 57 s (1 face) to 4.1 min (13 faces) on 16 vCPUs (AMD EPYC), summing to 6.1 min.", "r²SCAN single point, 14 runs: from 21 s (16 atoms, 105 k-points) to 5.1 min (64 atoms, 48 k-points, cell with vacuum) on 16 vCPUs (AMD EPYC), summing to 20 min.", "r²SCAN single point, 10 runs: from 9 s (8 atoms, 63 k-points) to 43 s (48 atoms, 3 k-points, cell with vacuum) on 4 vCPUs (AMD EPYC), summing to 3.9 min.", "r²SCAN relaxation in a fixed cell, 8 runs (cell with vacuum): from 9 s (32 atoms, 9 k-points, 2 steps) to 2.4 min (64 atoms, 12 k-points, 7 steps) on 16 vCPUs (AMD EPYC), summing to 7.2 min.", "r²SCAN single point with band energies, 4 runs (cell with vacuum): from 36 s (32 atoms, 16 k-points, bands at 28 k-points) to 2.6 min (64 atoms, 15 k-points, bands at 17 k-points) on 16 vCPUs (AMD EPYC), summing to 6.0 min.", "r²SCAN single point with band energies, 2 runs (8 atoms, bands at 1 k-point): 8 s (75 k-points) and 9 s (5×5×5 k-mesh) on 4 vCPUs (AMD EPYC).", "HSE06 single point with band energies (8 atoms, 5×5×5 k-mesh, bands at 3 k-points): 36 s on 16 vCPUs (AMD EPYC).", "HSE06 single point, 4 runs (cell with vacuum): from 4.6 min (24 atoms, 9 k-points) to 43 min (48 atoms, 6 k-points) on 16 vCPUs (AMD EPYC), summing to 98 min.", "Together these used 37 vCPU-hours.", "These runs were for 5 cuts of its faces together."]}}